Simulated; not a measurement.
{"formula": "CuZn2GaSe4", "space_group": "I-42m", "property": "piezoelectric response", "method": {"name": "r²SCAN, from the Berry phases and stresses of strained cells, the Born charges and the vibrations at Γ, at 0 K", "program": "dft", "known_error": "In our tests of r²SCAN on three crystals like wurtzite, d₃₃ was 2 to 20% from the measured one, and a soft crystal's coefficients, or those whose electrons' and atoms' parts largely cancel, can be much further off."}, "notes": ["The coefficients are the independent ones of one domain, in Voigt's notation, with x along a and y in the plane of a and b. e is for a held strain, and d for a free crystal.", "The remaining notes are on the crystal's structure and ground state.", "r²SCAN puts Cu's and Ag's filled d levels too high, so such a compound's gap is typically 0.6 to 1.1 eV too narrow, and can close."], "caution": "Some of these results are doubtful; see the notes after them.", "values": {"largest_longitudinal_e_C_per_m2": 0.0, "largest_longitudinal_d_pC_per_N": 0.1, "largest_shear_d_pC_per_N": 0.3, "size_of_hydrostatic_d_pC_per_N": 0.0, "largest_longitudinal_g_mV_m_per_N": 0.5, "largest_thickness_coupling_k2_percent": 0.0, "largest_shear_thickness_coupling_k2_percent": 0.0, "largest_clamped_film_e31f_C_per_m2": 0.01, "largest_harvesting_figure_GPa": 0.0, "e_C_per_m2": {"e14": 0.0, "e36": -0.01}, "d_pC_per_N": {"d14": 0.0, "d36": -0.3}, "elastic_constants_GPa": {"C11": 93.2, "C12": 54.5, "C13": 54.9, "C33": 93.7, "C44": 42.5, "C66": 43.0}}, "structure": {"cell": {"a": 5.64, "c": 11.201}, "sites": [["Cu", "2a", 0, 0, 0], ["Zn", "4d", 0, 0.5, 0.25], ["Ga", "2b", 0, 0, 0.5], ["Se", "8i", 0.2492, 0.2492, 0.1225]], "relaxed_in": "r²SCAN", "starting_structure": "a calculated one from the Materials Project"}, "ground_state": {"method": "r²SCAN", "program": "dft", "energy_above_hull_meV_per_atom": 4, "magnetic_order": "none"}, "notes_on_the_results": {"notes": ["The longitudinal e is largest in size along (x, y, z) = (0.58, 0.58, 0.58), at 0.00 C/m². Of that, −0.79 comes from the electrons with the atoms held, and +0.79 from the atoms' shifts.", "A plate's most nearly longitudinal thickness vibration has a coupling k² of under 0.1%, however the plate is cut. A shear thickness vibration's k² is under 0.1% in any cut.", "In a film that its substrate holds in the plane, the transverse coefficient e₃₁,f, which is the charge on its faces for a stretch in the plane, is up to 0.01 C/m² in size, with the film's normal along c. The harvesting figure e₃₁,f²/ε is under 0.1 GPa.", "In size, the largest longitudinal d is 0.1 pC/N, along (x, y, z) = (0.58, 0.58, 0.58). The largest voltage coefficient g of a plate with electrodes on its faces, which is d over the free crystal's permittivity, both along its normal, is 0.5 mV m/N, along (x, y, z) = (0.58, 0.58, 0.57). The largest shear coefficient of any cut is 0.3 pC/N in size, with the field along c, and the shear in the plane normal to the field. The crystal isn't polar, so an equal pressure on all sides gives no polarisation.", "No total e here reaches 0.1 C/m², and two programs' values can differ by 0.02 C/m², so e and the figures that follow from it are rough."]}, "run_times": {"this_property": ["r²SCAN DFPT Γ-point phonons, permittivity and Born charges with their ground state (8 atoms, 147 k-points, 256-point k-mesh for the field's response in a reduced basis): 5.0 min on 16 vCPUs (AMD EPYC).", "r²SCAN DFPT permittivity and Born charges with their ground state (8 atoms, 600 k-points, 1,152-point k-mesh for the field's response in a reduced basis): 11 min on 16 vCPUs (AMD EPYC).", "r²SCAN single point with Berry-phase polarisation, 5 runs (8 atoms, 6×6×6 k-mesh): 36 to 67 s each on 4 vCPUs (AMD EPYC), summing to 3.9 min.", "Together these used 4.5 vCPU-hours."]}}